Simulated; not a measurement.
{"formula": "Ag2NbVS4", "space_group": "P-6m2", "property": "relaxed structure and formation energy", "method": {"name": "r²SCAN", "program": "dft", "known_error": "On magnetic metals in our tests, it missed measured formation enthalpies by 0.08 eV per atom and volumes by 2% on average. Its competing phases and elements may have used one too. Put on one zero, their energies agreed within 0.13 meV per atom in nine of ten, but about one magnetic run in fifty ended in another state."}, "notes": ["A learned potential took the relaxation's first steps, and DFT finished it. No distortion of lower symmetry was looked for, except any that an order of spins or orbitals brings, so the crystal may be unstable against one.", "The hull is built from a list of measured and predicted phases of these elements, in the same method. Most of those were relaxed by a learned potential and then loosely by DFT, which in a few left the potential's cell as it was.", "In our tests the cohesive energies of 22 transition metals missed by 0.4 eV per atom on average, and a compound carries its elements' errors in proportion.", "A label such as S1 counts that element's sites, in the structure's order.", "The formation energy is relative to fcc Ag, bcc Nb, bcc V and orthorhombic S₈.", "Our list of phases has no other structure of this formula, so none was compared.", "r²SCAN can give a metal moments that are too large, or that the real one lacks, and can choose the wrong order."], "caution": "Some of these results are doubtful; see the notes after them.", "structure": {"cell": {"a": 3.314, "c": 15.515}, "sites": [["Ag", "2g", 0, 0, 0.2546], ["Nb", "1c", "1/3", "2/3", 0], ["V", "1f", "2/3", "1/3", 0.5], ["S", "2g", 0, 0, 0.1004], ["S", "2g", 0, 0, 0.4083]], "relaxed_in": "r²SCAN", "before_relaxation": {"source": "a calculated one from the Open Quantum Materials Database", "space_group": "P-6m2", "cell": {"a": 3.284, "c": 15.683}, "sites": [["Ag", "2g", 0, 0, 0.2555], ["Nb", "1c", "1/3", "2/3", 0], ["V", "1f", "2/3", "1/3", 0.5], ["S", "2g", 0, 0, 0.101], ["S", "2g", 0, 0, 0.4097]]}}, "values": {"formation_energy_eV_per_atom": -0.875, "energy_above_hull_meV_per_atom": 16, "cohesive_energy_eV_per_atom": 4.46, "band_gap_eV": 0.0, "states_at_fermi_level_per_eV_per_atom": 0.06, "unenhanced_sommerfeld_coefficient_mJ_per_K2_per_mol_of_atoms": 0.15, "density_g_per_cm3": 5.49, "volume_Å3_per_atom": 18.44, "magnetic_order": "antiferromagnetic", "kind_of_order_is_decided_in_this_method": true, "net_moment_μB_per_formula_unit": 0.0, "dimensions_of_bonding": 3, "is_polar": false, "nearest_neighbours_Å": {"V–S": 2.38, "Ag–S": 2.39, "Nb–S": 2.47}, "neighbours": {"Ag": "2 S at 2.39 Å (180° apart)", "Nb": "6 S at 2.47 Å and 6 Nb at 3.31 Å [NbS₆ trigonal prism]", "V": "6 S at 2.38 Å and 6 V at 3.31 Å [VS₆ trigonal prism]", "S1": "1 Ag at 2.39 Å and 3 Nb at 2.47 Å", "S2": "3 V at 2.38 Å and 1 Ag at 2.39 Å"}, "shortest_distances_of_other_pairs_Å": {"Ag–Ag": 3.31}, "lowest_mixture_of_other_formulas": [{"formula": "Nb3VS6", "space_group": "P6_322", "share_of_atoms": 0.417, "formation_energy_eV_per_atom": -1.408, "structure_is_from": "the Materials Project"}, {"formula": "Ag2S", "space_group": "Cmcm", "share_of_atoms": 0.375, "formation_energy_eV_per_atom": -0.125, "structure_is_from": "the Materials Project"}, {"formula": "V5S8", "space_group": "C2/m", "share_of_atoms": 0.135, "formation_energy_eV_per_atom": -1.2, "structure_is_from": "the Materials Project"}, {"formula": "V3S4", "space_group": "C2/m", "share_of_atoms": 0.073, "formation_energy_eV_per_atom": -1.304, "structure_is_from": "the Materials Project"}], "energy_above_that_mixture_meV_per_atom": 16}, "notes_on_the_results": {"notes": ["The states at the Fermi level are averaged over about 0.1 eV. Its bands overlap so little that this average may be what gives it most of them, so they and the Sommerfeld coefficient are only rough.", "Through its 6 S, Nb shares edges with 6 Nb. Through its 6 S, V shares edges with 6 V. That count leaves out Ag.", "In its magnetic order, a distortion strains the crystal by up to 0.3% and shifts atoms by up to 0.05 Å, which is averaged out in the structure that is given.", "It has no gap, as the valence and conduction bands overlap, by at least 0.11 eV.", "Its bands, in r²SCAN, touch or overlap only slightly, and that functional can close a real gap."]}, "run_times": {"relaxation_and_ground_state": ["The learned potential PET-OMat, first guess at the structure, which DFT may not use (8 atoms): 12 s on 4 vCPUs (AMD EPYC).", "r²SCAN single point, 10 runs: from 9 s (8 atoms, 363 k-points, light settings) to 24 s (8 atoms, 363 k-points, spin-polarised, light settings) on 4 vCPUs (AMD EPYC), summing to 2.6 min.", "r²SCAN single point, 7 runs (spin-polarised): from 21 s (16 atoms, 162 k-points, light settings) to 3.0 min (32 atoms, 256 k-points) on 16 vCPUs (AMD EPYC), summing to 7.1 min.", "r²SCAN relaxation, 4 runs (8 atoms): from 17 s (162 k-points, 5 steps) to 20 s (162 k-points, 6 steps) on 4 vCPUs (AMD EPYC), summing to 74 s.", "r²SCAN relaxation, 2 runs (spin-polarised, 6 steps): 37 s (16 atoms, 140 k-points) and 3.6 min (32 atoms, 144 k-points) on 16 vCPUs (AMD EPYC).", "r²SCAN single point with band energies, 3 runs (16 atoms, 512 k-points, spin-polarised): from 43 s (bands at 17 k-points) to 81 s (bands at 156 k-points) on 16 vCPUs (AMD EPYC), summing to 2.8 min.", "Together these used 4.1 vCPU-hours."]}}